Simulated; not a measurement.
{"formula": "LaPtGeSi2", "space_group": "I4mm", "property": "relaxed structure and formation energy", "method": {"name": "r²SCAN", "program": "dft", "known_error": "On alloys and other crystals with few anions or none in our tests, it missed measured formation enthalpies by 0.05 eV per atom and volumes by 1.5% on average. Its competing phases and elements may have used any of our builds. Put on one zero, their energies agreed within 0.13 meV per atom in nine of ten, but about one magnetic run in fifty ended in another state."}, "notes": ["A learned potential took the relaxation's first steps, and DFT finished it. No distortion of lower symmetry was looked for, except any that an order of spins or orbitals brings, so the crystal may be unstable against one.", "The values with spin–orbit coupling rest on a further run, with no atom moved. All the others leave it out.", "The hull is built from a list of measured and predicted phases of these elements, in the same method. Most of those were relaxed by a learned potential and then loosely by DFT, which in a few left the potential's cell as it was.", "In our tests the cohesive energies of 22 transition metals missed by 0.4 eV per atom on average, and a compound carries its elements' errors in proportion.", "The states at the Fermi level are averaged over about 0.1 eV.", "The formation energy is relative to double hcp La, fcc Pt, diamond Ge and diamond Si.", "Our list of phases has no other structure of this formula, so none was compared."], "structure": {"cell": {"a": 4.407, "c": 9.819}, "sites": [["La", "2a", 0, 0, 0], ["Pt", "2a", 0, 0, 0.3403], ["Ge", "2a", 0, 0, 0.5977], ["Si", "4b", 0, 0.5, 0.2392]], "relaxed_in": "r²SCAN", "before_relaxation": {"source": "a calculated one from the Open Quantum Materials Database", "space_group": "I4mm", "cell": {"a": 4.426, "c": 9.831}, "sites": [["La", "2a", 0, 0, 0], ["Pt", "2a", 0, 0, 0.3411], ["Ge", "2a", 0, 0, 0.598], ["Si", "4b", 0, 0.5, 0.2391]]}}, "values": {"formation_energy_eV_per_atom": -0.843, "energy_above_hull_meV_per_atom": 42, "cohesive_energy_eV_per_atom": 5.41, "band_gap_eV": 0.0, "states_at_fermi_level_per_eV_per_atom": 0.24, "unenhanced_sommerfeld_coefficient_mJ_per_K2_per_mol_of_atoms": 0.55, "density_g_per_cm3": 8.06, "volume_Å3_per_atom": 19.07, "magnetic_order": "none", "formation_energy_with_spin_orbit_eV_per_atom": -0.84, "band_gap_with_spin_orbit_eV": 0.0, "states_at_fermi_level_with_spin_orbit_per_eV_per_atom": 0.24, "dimensions_of_bonding": 3, "is_polar": true, "nearest_neighbours_Å": {"Pt–Si": 2.42, "Pt–Ge": 2.53, "La–Si": 3.22}, "neighbours": {"La": "8 Si (4 at 3.22 and 4 at 3.38 Å), 4 Ge at 3.26 Å and 5 Pt (1 at 3.34 and 4 at 3.49 Å)", "Pt": "4 Si at 2.42 Å, 1 Ge at 2.53 Å and 5 La (1 at 3.34 and 4 at 3.49 Å)", "Ge": "1 Pt at 2.53 Å, 4 Si at 2.60 Å and 4 La at 3.26 Å", "Si": "2 Pt at 2.42 Å, 2 Ge at 2.60 Å, 4 Si at 3.12 Å and 4 La (2 at 3.22 and 2 at 3.38 Å)"}, "lowest_mixture_of_other_formulas": [{"formula": "LaPtGeSi", "space_group": "Cmcm", "share_of_atoms": 0.8, "formation_energy_eV_per_atom": -1.107, "structure_is_from": "OQMD"}, {"formula": "Si", "share_of_atoms": 0.2}], "energy_above_that_mixture_meV_per_atom": 42}, "notes_on_the_results": {"notes": ["No lower state came from starting with parallel spins."]}, "run_times": {"relaxation_and_ground_state": ["The learned potential PET-MAD, first guess at the structure, which DFT may not use (5 atoms): 12 s on 4 vCPUs (AMD EPYC).", "r²SCAN single point, 5 runs (5 atoms): from 6 s (400 k-points, light settings) to 11 s (400 k-points, spin-polarised, light settings) on 4 vCPUs (AMD EPYC), summing to 46 s.", "r²SCAN relaxation, 2 runs (5 atoms): 15 s (400 k-points, 8 steps) and 20 s (972 k-points, 4 steps) on 4 vCPUs (AMD EPYC).", "r²SCAN single point with band energies (5 atoms, 512 k-points, bands at 199 k-points): 19 s on 4 vCPUs (AMD EPYC).", "r²SCAN single point with density of states (5 atoms, 243 k-points, 1,944-point k-mesh for the density of states): 17 s on 4 vCPUs (AMD EPYC).", "r²SCAN+SOC single point with density of states (5 atoms, 243 k-points, 1,944-point k-mesh for the density of states): 15 s on 16 vCPUs (AMD EPYC).", "Together these used 13 vCPU-minutes."]}}